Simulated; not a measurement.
{"molecule": "NbOF2", "what": "The cross section and rate for the ionisation of difluorooxoniobium by electrons, with its polarisability, in the gas", "formula": "F2NbO", "about": "Each species is calculated as one molecule in vacuum, in its lowest form found. Molecules are chosen to fill series, and some have never been made.", "series": ["The ions of MOF2, in the gas", "The ions of Nb(O)X2, in the gas", "The ions of NbOFₙ, in the gas"], "method": {"structure": "The lowest form found of the neutral, a doublet, from starts that the learned potential OrbMol-v2 proposed. It was relaxed in ωB97X-D3(BJ), in PySCF.", "cross_section": "The binary-encounter-Bethe (BEB) model of Kim and Rudd (Phys. Rev. A 50, 3954), a formula with no fitted constant, on the binding and kinetic energies of Hartree–Fock orbitals from PySCF 2.15.1. Those are in def2-TZVP. The level with the largest share (99%) of the orbital that ωB97X-D3(BJ)'s ion lacks is moved to ωB97M-V's vertical ionisation energy, as is any that lies above that, and the others keep Hartree–Fock's energies, which are often too deep. The rates depend strongly on those levels, so they're rougher than the peak. It's the total over all the ions that a collision gives, but leaves out excitation followed by autoionisation. Orbitals of like energies are listed together. Atoms beyond Ne have that basis uncontracted, and SBKJC core potentials, after Huo and Kim (Chem. Phys. Lett. 319, 576). Ionisation from those cores is left out.", "on_G₀W₀'s_levels": "The same sum, on ωB97X-D3(BJ)'s orbitals in that basis, with their binding energies from PySCF's G₀W₀ (density-fitted, by analytic continuation), and with no level moved. Each estimates a band of the photoelectron spectrum, without spin–orbit coupling, though beyond about 20 eV a real band often breaks up into satellites. Levels that DFT puts deeper than 40 eV only keep DFT's energies, and are marked so. A level's make-up is Löwdin's, in the free atoms' orbitals. Each spin has levels of its own, which only roughly stand for the ion's multiplets.", "dipole_and_polarisability": "ωB97M-V without its VV10 term, in PySCF, with all electrons in x2c-TZVPPall and diffuse functions. The polarisability is the electronic part alone, from the dipole in small static fields."}, "checks_against_measurements": ["On 1 measured peak cross section of a transition metal's compound, BEB on Hartree–Fock's levels is off by 0.30 Å² (2.0%), but that is too few to judge. BEB on G₀W₀'s levels is off by 9.7%.", "The rates, and the cross sections away from the peak, aren't checked.", "On 23 measured first photoelectron bands of transition metals' compounds (mostly closed shells), G₀W₀ is off by a mean of 0.25 eV (2.6%) and at most 0.7 eV, which passes the limit of 5% that was set beforehand. Their deeper levels aren't checked.", "On 16 measured polarisabilities (of hydrides, halides, three metallocenes and OsO4), ωB97M-V is off by a mean of 0.31 Å³ (3.6%), which passes the limit of 6% that was set beforehand, as do its trends. It had no case like this one, so this counts as unchecked."], "vertical_ionisation_energy_eV": {"ωB97M-V": 9.18, "PBE0-D3(BJ)": 9.22, "r²SCAN-D4": 9.09, "B2GP-PLYP-D3(BJ)": 9.04, "CCSD(T)": 9.12}, "Hartree–Fock_orbitals_[binding_eV,kinetic_eV,electrons]": [[10.7, 42.5, 1, "moved to the ionisation energy"], [13.7, 50.7, 1], [13.9, 59.6, 1], [14.4, 61.5, 1], [14.8, 63.1, 2], [14.8, 68.0, 1], [17.6, 81.8, 4], [18.0, 78.4, 4], [18.8, 78.4, 3], [19.1, 78.9, 1], [32.8, 81.8, 1], [33.4, 83.2, 1], [41.4, 103.9, 2], [42.3, 104.9, 2], [47.4, 47.2, 1], [49.6, 47.3, 3], [50.5, 47.4, 2], [78.4, 30.9, 2], [560.0, 794.6, 2], [715.3, 1013.4, 4]], "BEB_cross_section_Å²": {"10 eV": 0.0551, "12 eV": 0.195, "15 eV": 0.453, "20 eV": 1.45, "30 eV": 3.54, "50 eV": 5.62, "70 eV": 6.52, "100 eV": 6.9, "200 eV": 6.21, "500 eV": 4.04, "1000 eV": 2.56}, "its_peak": {"eV": 106, "Å²": 6.9}, "BEB_rate_coefficient_for_Maxwellian_electrons_m³_per_s": {"kT = 2 eV": {"value": 1e-16, "with_the_methods'_highest_and_lowest_ionisation_energies": [9.9e-17, 1.1e-16]}, "kT = 3 eV": {"value": 8e-16, "with_the_methods'_highest_and_lowest_ionisation_energies": [7.9e-16, 8.4e-16]}, "kT = 5 eV": {"value": 5.7e-15, "with_the_methods'_highest_and_lowest_ionisation_energies": [5.7e-15, 5.8e-15]}, "kT = 10 eV": {"value": 3.5e-14, "with_the_methods'_highest_and_lowest_ionisation_energies": [3.5e-14, 3.5e-14]}}, "on_G₀W₀'s_levels": {"G₀W₀_levels_[binding_eV,kinetic_eV,electrons,make-up]": [[9.1, 39.4, 1, "63% Nb 4d, 21% Nb 5s"], [12.8, 65.3, 2, "74% O 2p"], [13.1, 71.9, 2, "64% O 2p"], [13.3, 57.9, 2, "70% O 2p, 20% Nb 4d"], [15.3, 82.5, 4, "94% F 2p"], [15.7, 77.8, 4, "84% F 2p"], [16.5, 77.4, 4, "77% F 2p"], [28.0, 84.4, 2, "80% O 2s"], [36.0, 107.4, 4, "88% F 2s"], [43.0, 46.4, 1, "99% Nb 4p", "DFT's"], [44.3, 45.9, 5, "92% Nb 4p", "DFT's"], [69.0, 31.0, 2, "97% Nb 4s", "DFT's"], [523.6, 793.9, 2, "100% O 1s", "DFT's"], [673.8, 1012.9, 4, "100% F 1s", "DFT's"]], "BEB_cross_section_Å²": {"10 eV": 0.0628, "12 eV": 0.211, "15 eV": 0.668, "20 eV": 2.19, "30 eV": 4.59, "50 eV": 6.94, "70 eV": 7.88, "100 eV": 8.21, "200 eV": 7.26, "500 eV": 4.66, "1000 eV": 2.93}, "its_peak": {"eV": 100, "Å²": 8.21}, "BEB_rate_coefficient_for_Maxwellian_electrons_m³_per_s": {"kT = 2 eV": 1.3e-16, "kT = 3 eV": 1.1e-15, "kT = 5 eV": 7.9e-15, "kT = 10 eV": 4.6e-14}, "agreement": "Its first level, at 9.12 eV, is 1% below ωB97M-V's vertical ionisation energy. Its peak is 19% above that on Hartree–Fock's levels, and its rate at kT = 3 eV is 38% above theirs."}, "in_ωB97M-V": {"dipole_moment_D": 1.69, "mean_polarisability_Å³": 6.25}, "atoms_in_ωB97X-D3(BJ)_Å": "Nb 0.000 0.000 0.000; O 0.405 0.853 -1.394; F 1.457 -0.418 1.119; F -1.638 -0.927 -0.093", "run_times": ["ωB97X-D3(BJ) relaxations of a neutral species, with its vibrations, and its single points in four functionals and with spin–orbit coupling, and its ions at that structure, its Hartree–Fock orbitals and its dipole in small fields, in PySCF (4 atoms): 444 s on 4 vCPUs (AMD EPYC).", "ωB97X-D3(BJ) single points of a neutral and its cation, with the neutral's Hartree–Fock orbitals and G0W0 levels, in PySCF (4 atoms): 34 s on 4 vCPUs (AMD EPYC)."]}